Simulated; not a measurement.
{"formula": "ZrS2", "space_group": "P-3m1", "property": "point defect", "of": {"defect": "Al on Zr's site"}, "method": {"name": "HSE06 supercell at one k-point, with the atoms relaxed from where r²SCAN+rVV10 left them after a search in PBEsol, and corrected for its size", "program": "VASP 6.6.1, with our DFT code for the band gap and the permittivities, and pydefect 0.10.1 for the correction", "known_error": "Only two deep acceptors' levels were checked, which were 0.06 and 0.13 eV deeper than measured; those tests had no relaxation in the hybrid."}, "notes": ["Charges from +1 to −1 were calculated, in a supercell of 54 atoms whose images lie 11.0 Å apart. There, at one mean-value k-point, away from Γ, VASP relaxed nine defect structures with PBEsol, and then, with r²SCAN+rVV10, the best at each charge that the defect held. A relaxation stops, often at its first step in the second functional, once it is predicted to gain under 4 meV more in the first or 8 meV in the second, and that gain is counted. One that runs out of steps may have up to 50 meV left. The size correction (after Kumagai and Oba) uses a static permittivity of 6 to 43 by axis.", "This Al has no valence electron left to give once the defect's charge is −1, so at +1 the further holes are on the host's atoms, some of which may have formed a new bond. Only the nearest neighbours are listed, so longer bonds may be left out.", "The remaining notes are on the crystal's structure and ground state.", "The gap in r²SCAN+rVV10 is typically 20 to 30% too narrow, by our tests."], "caution": "Some of these results are doubtful; see the notes after them.", "values": {"host_band_gap_eV": 1.71, "stable_charges": [1, -1], "transition_levels": [{"charges": "+1/-1", "above_valence_band_eV": 0.38, "below_conduction_band_eV": 1.33}]}, "structure": {"cell": {"a": 3.674, "c": 5.862}, "sites": [["Zr", "1a", 0, 0, 0], ["S", "2d", "1/3", "2/3", 0.2461]], "relaxed_in": "r²SCAN+rVV10", "starting_structure": "a calculated one from the Materials Project"}, "ground_state": {"method": "r²SCAN+rVV10", "program": "our DFT code", "energy_above_hull_meV_per_atom": 0, "magnetic_order": "none"}, "notes_on_the_results": {"notes": ["VASP then relaxed the perfect cell and three of the defect's structures in HSE06, on the same lattice but without dispersion forces. The perfect cell's atoms moved by up to 0.02 Å, which gained 0.05 eV, and the defect's structures were given the same moves beforehand. The valence-band top is the perfect cell's highest level, moved by r²SCAN's step from its k-point to the true top. The gap of 1.71 eV is HSE06's by our DFT code on r²SCAN's structure, plus the 0.04 eV by which relaxing widened it at the cell's k-point.", "With r²SCAN+rVV10, VASP also ran the states that are stable or nearly so in a larger supercell, of 108 atoms whose images lie 14.0 Å apart, but at a charge of 0, a carrier that was held in the first cell didn't stay localised there. So they all keep the first cell's energies, of which that state's is less sure than usual.", "As the Fermi level rises through the gap, the defect's charge goes from +1 to −1. (+1/−1) lies 0.38 eV above the valence-band top and 1.33 eV below the conduction-band bottom. It takes more than one electron at once (negative U), and there the charge 0 lies 0.24 eV higher.", "Counting from the valence-band top, the study from r²SCAN+rVV10's energies, in HSE06's gap of 1.67 eV on r²SCAN's structure, has (+1/−1) at 0.23 eV.", "At a charge of −1, it has 6 S at 2.45 Å, where Zr had 6 S at 2.56 Å. At a charge of +1, it has 6 S at 2.29 to 2.50 Å, where Zr had 6 S at 2.56 Å, and lies 0.5 Å off the site, and 2 S atoms have moved 0.7 Å towards the defect's site.", "The defect's own relaxation in HSE06 gained 0.01 eV at +1, 0.02 eV at 0 and 0.01 eV at −1."]}, "run_times": {"this_property": ["Our DFT code, r²SCAN single point, 2 runs (3 atoms): 5 s (144 k-points) and 6 s (700 k-points) on 4 vCPUs (AMD EPYC).", "Our DFT code, r²SCAN single point with band energies, 3 runs (3 atoms): from 3 s (144 k-points, bands at 41 k-points) to 6 s (144 k-points, bands at 127 k-points) on 4 vCPUs (AMD EPYC), summing to 13 s.", "Our DFT code, HSE06 single point with band energies (3 atoms, 288 k-points, bands at 3 k-points): 21 s on 16 vCPUs (AMD EPYC).", "Our DFT code, r²SCAN DFPT Γ-point phonons, permittivity and Born charges with their ground state (3 atoms, 288 k-points, 288-point k-mesh for the density and further k-points of its own for the field's response): 17 s on 4 vCPUs (AMD EPYC).", "pydefect, finite-size charge corrections, 17 runs: 2 to 7 s each on 4 vCPUs, summing to 48 s.", "Its runs, timed or not, include those on the perfect crystal, and the semilocal search for the defect's structures."]}}